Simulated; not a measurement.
{"formula": "AuRhO2", "space_group": "P6_3/mmc", "property": "elastic stiffness", "method": {"name": "r²SCAN, from the stresses under strains of about 1% with the atoms relaxed, at 0 K", "program": "dft", "known_error": "In our tests of r²SCAN on semiconductors and insulators without moments, the bulk modulus was typically 6% from the measured one (167 crystals), and the shear modulus 4%, mostly too high (57)."}, "notes": ["The constants are the independent ones, in Voigt's notation, with x along a and y in the plane of a and b.", "The first three moduli are a polycrystal's, as Hill's means of Reuss's and Voigt's bounds, and they give the sound speeds and the Debye temperature. The hydrostatic bulk modulus is a single crystal's, in the limit of zero pressure. The minimum conductivity is Cahill's estimate of what vibrations alone would carry in the same solid fully disordered, at high temperature, and isn't the crystal's.", "An elastically stable crystal can still have unstable vibrations.", "The values leave out spin–orbit coupling."], "caution": "The crystal's structure or ground state is in some doubt; see the notes after the results.", "structure": {"cell": {"a": 3.096, "c": 12.243}, "sites": [["Au", "2c", "1/3", "2/3", 0.25], ["Rh", "2a", 0, 0, 0], ["O", "4f", "1/3", "2/3", 0.0815]], "relaxed_in": "r²SCAN", "starting_structure": "a calculated one from the Alexandria database"}, "values": {"bulk_modulus_GPa": 189, "shear_modulus_GPa": 51.0, "young_modulus_GPa": 140, "poisson_ratio": 0.38, "elastically_stable": true, "elastic_constants_GPa": {"C11": 251, "C12": 119, "C13": 156, "C33": 392, "C44": 30.2}, "density_g_per_cm3": 10.8, "hydrostatic_bulk_modulus_GPa": 182, "bulk_modulus_bounds_GPa": [182, 196], "shear_modulus_bounds_GPa": [46.0, 56.1], "universal_anisotropy_index": 1.2, "bulk_over_shear_modulus": 3.7, "young_moduli_along_x_y_z_GPa": [172, 172, 260], "linear_compressibilities_along_x_y_z_per_TPa": [2.44, 2.44, 0.6], "longitudinal_sound_speed_km_per_s": 4.87, "transverse_sound_speed_km_per_s": 2.17, "mean_sound_speed_km_per_s": 2.45, "debye_temperature_K": 312, "minimum_lattice_thermal_conductivity_W_per_m_K": 0.94}, "ground_state": {"method": "r²SCAN", "program": "dft", "energy_above_hull_meV_per_atom": 58, "magnetic_order": "none"}, "notes_on_the_results": {"notes": ["The remaining notes are on the crystal's structure and ground state.", "In our tests on compounds of Rh, Ir, Pd, Pt or Au with oxygen or a halogen, so narrow a gap in r²SCAN was typically 45 to 65% narrower than HSE06's, which may itself be too wide."]}, "run_times": {"this_property": ["r²SCAN relaxation in a fixed cell for the elastic constants, 3 runs (8 atoms, 676 k-points): from 13 s (3 steps) to 15 s (1 step) on 4 vCPUs (AMD EPYC), summing to 41 s.", "r²SCAN relaxation in a fixed cell for the elastic constants, 2 runs (8 atoms, 676 k-points, 4 steps): 10 to 33 s each on 16 vCPUs.", "Together these used 14 vCPU-minutes."]}}